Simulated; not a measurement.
{"formula": "MgVO2", "space_group": "Fd-3m", "property": "altermagnetism and spin splitting", "method": {"name": "r²SCAN+U (U = 1 eV on V)", "program": "dft", "known_error": "Its classing of a given order agreed with a second analysis for all 137 antiferromagnets in our tests, so it is as sure as the calculated order and structure."}, "notes": ["These values belong to the calculated collinear order, which may well not be the real one, and another order would have others.", "The remaining notes are on the crystal's structure and ground state.", "In our tests on oxides, the gap in r²SCAN with a U missed measured ones by 0.5 eV on average, and was about as often too wide as too narrow.", "r²SCAN+U can choose the wrong magnetic order, or give one to a crystal that really has none."], "caution": "The crystal's structure or ground state is in some doubt; see the notes after the results.", "structure": {"origin_choice": 2, "cell": {"a": 8.526}, "sites": [["Mg", "16c", 0, 0, 0], ["V", "16d", 0.5, 0.5, 0.5], ["O", "32e", 0.2459, 0.2459, 0.2459]], "relaxed_in": "r²SCAN+U (U = 1 eV on V)", "starting_structure": "a calculated one from the Open Quantum Materials Database"}, "values": {"is_altermagnet": false, "largest_spin_moment_within_a_sphere_μB": 2.19, "best_other_order_less_best_altermagnet_meV_per_magnetic_atom": -3.5}, "ground_state": {"method": "r²SCAN+U", "program": "dft", "energy_above_hull_meV_per_atom": 3, "magnetic_order": "antiferromagnetic"}, "notes_on_the_results": {"notes": ["In the calculated order, spins are opposed in 2/3 of the V–V pairs at 3.01 Å. The real crystal's pattern can be another.", "It isn't an altermagnet, since a translation takes one spin's atoms to the other's, which makes the two spins' bands the same at every k-point. Of the orders that were searched, the best altermagnet lies 3.5 meV per V higher. That compares the best order of each sort on the structure and k-points of the search's rougher runs, and so leaves out what each gains by relaxing.", "The remaining notes are on the crystal's structure and ground state.", "The lowest calculated mixture of competing phases rests on the fitted energy of V, with which that metal's compounds are usually off by 0.1 eV for each of its atoms, and seldom by over 0.3. Alloys and other metal-rich compounds of V are left out in r²SCAN+U, and one of them might lower the mixture.", "In its magnetic order, a distortion shifts atoms by up to 0.03 Å, which is averaged out in the structure that is given."]}}